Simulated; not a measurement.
{"formula": "Sr2MgAg3Ga4", "space_group": "P-4m2", "property": "plasma frequency and Fermi velocity", "method": {"name": "r²SCAN", "program": "The DFT code and BoltzTraP2 26.3.1", "known_error": "In our tests on 28 metals, its plasma frequencies missed the measured ones by 13% in the median and were mostly too high, most of all in the magnets Fe and FeSn, at 1.7 and 2.6 times the measured."}, "notes": ["BoltzTraP2 interpolated the bands from 594 irreducible k-points. The sums over the Fermi surface are at 300 K, without spin–orbit coupling. The plasma frequency is Drude's, unscreened. All electrons are taken to have one mean free path λ, which isn't calculated. Correlations that make electrons heavier are left out."], "structure": {"cell": {"a": 4.415, "c": 11.416}, "sites": [["Sr", "2g", 0, 0.5, 0.2562], ["Mg", "1a", 0, 0, 0], ["Ag", "1b", 0.5, 0.5, 0], ["Ag", "2g", 0, 0.5, 0.6302], ["Ga", "1c", 0.5, 0.5, 0.5], ["Ga", "1d", 0, 0, 0.5], ["Ga", "2g", 0, 0.5, 0.8594]], "relaxed_in": "r²SCAN", "starting_structure": "a calculated one from the Alexandria database"}, "values": {"plasma_frequency_eV": 5.38, "rms_fermi_velocity_1e5_m_per_s": 7.0, "resistivity_times_mean_free_path_1e-16_ohm_m2": 12.3, "lowest_plasma_frequency_eV": 4.33, "highest_plasma_frequency_eV": 5.84, "resistivity_times_mean_free_path_along_best_axis_1e-16_ohm_m2": 10.2, "resistivity_times_mean_free_path_along_worst_axis_1e-16_ohm_m2": 21.2}, "ground_state": {"method": "r²SCAN", "program": "dft", "energy_above_hull_meV_per_atom": 99, "magnetic_order": "none"}, "notes_on_the_results": {"notes": ["The plasma frequency is 5.84 eV in the ab plane and 4.33 along c, with a root mean square of 5.38. On their own k-mesh, these sums have 0.50 states per eV and atom at the Fermi level.", "The resistivity times λ is 10.2 × 10⁻¹⁶ Ω m² in the ab plane and 21.2 along c, with a harmonic mean of 12.3."]}, "run_times": {"this_property": ["r²SCAN single point with band energies (10 atoms, 196 k-points, bands at 45 k-points): 31 s on 4 vCPUs (AMD EPYC).", "r²SCAN single point with band energies, 6 runs (10 atoms, 196 k-points): from 11 s (bands at 105 k-points) to 52 s (bands at 320 k-points) on 16 vCPUs (AMD EPYC), summing to 3.0 min.", "BoltzTraP2, band interpolation and Boltzmann transport, 4 runs (10 atoms): from 7 s (8 bands, 105 irreducible k-points) to 16 s (8 bands, 594 irreducible k-points) on 4 vCPUs (AMD EPYC), summing to 45 s.", "Together these used 53 vCPU-minutes."]}}